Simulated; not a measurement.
{"formula": "CsErZnTe3", "space_group": "Cmcm", "property": "relaxed structure and formation energy", "method": {"name": "r²SCAN+rVV10", "program": "our DFT code", "known_error": "On compounds with a large volume per atom in our tests, it missed measured formation enthalpies by 0.06 eV per atom and volumes by 1.7% on average. Its competing phases and elements may have used one too. Put on one zero, their energies agreed within 0.13 meV per atom in nine of ten, but about one magnetic run in fifty ended in another state."}, "notes": ["A learned potential took the relaxation's first steps, and DFT finished it. No distortion of lower symmetry was looked for, except any that an order of spins or orbitals brings, so the crystal may be unstable against one.", "The values with spin–orbit coupling rest on a further run, with no atom moved. All the others leave it out. In our tests on six compounds, our DFT code and VASP differed by 0.01 eV per atom on average in the coupling's effect on the formation energy.", "The hull is built from a list of measured and predicted phases of these elements, in the same method. Most of those were relaxed by a learned potential and then loosely by DFT, which in a few left the potential's cell as it was.", "A label such as Te1 counts that element's sites, in the structure's order.", "The formation energy is relative to bcc Cs, hcp Er (taken without spin, though weak 5d moments would lower that metal by about 20 meV per atom in r²SCAN with 4f frozen), hcp Zn and trigonal Te.", "Our list of phases has no other structure of this formula, so none was compared.", "Er is calculated as trivalent, with its 4f electrons held in the core, so their moment and levels are left out. Its PAW file is pslibrary's, regenerated with an added f projector that was set by agreement with VASP.", "Holding 4f in the core leaves false steps in formation energy from one lanthanide to the next. The energy above the hull mostly cancels these steps. A frozen 4f shell overstates the lanthanides' contraction. In our r²SCAN tests against measured cells, insulators' volumes were typically 2% too large with Pr or Nd and 1 to 2% too small with Dy to Tm, against 0.5% too large with Y, La or Lu.", "The gap in r²SCAN+rVV10 is typically 20 to 30% too narrow, by our tests.", "With spin–orbit coupling a gap in r²SCAN+rVV10 is usually too narrow, so it needn't be nearer the real one than the gap without.", "Its values with spin–orbit coupling are our DFT code's without it, plus the changes that VASP finds in r²SCAN, since our DFT code can't add it with our PAW files that hold 4f electrons in the core."], "values": {"formation_energy_eV_per_atom": -1.298, "energy_above_hull_meV_per_atom": 0, "band_gap_eV": 1.71, "gap_is_direct": true, "least_direct_gap_eV": 1.71, "density_g_per_cm3": 5.91, "volume_Å3_per_atom": 35.04, "magnetic_order_without_4f_moments": "none", "formation_energy_with_spin_orbit_eV_per_atom": -1.285, "band_gap_with_spin_orbit_eV": 1.48, "least_direct_gap_with_spin_orbit_eV": 1.48, "dimensions_of_bonding": 3, "is_polar": false, "nearest_neighbours_Å": {"Zn–Te": 2.63, "Er–Te": 3.04, "Cs–Te": 3.81}, "neighbours": {"Cs": "8 Te (2 at 3.81, 4 at 3.84 and 2 at 4.08 Å)", "Er": "6 Te (2 at 3.04 and 4 at 3.05 Å) [ErTe₆ octahedron]", "Zn": "4 Te (2 at 2.63 and 2 at 2.73 Å) [ZnTe₄ tetrahedron, angles 106 to 117°]", "Te1": "2 Zn at 2.73 Å (106° apart), 2 Er at 3.04 Å and 2 Cs at 3.81 Å", "Te2": "1 Zn at 2.63 Å, 2 Er at 3.05 Å and 3 Cs (2 at 3.84 and 1 at 4.08 Å)"}, "shortest_distances_of_other_pairs_Å": {"Er–Zn": 3.68}, "lowest_mixture_of_other_formulas": [{"formula": "CsErTe2", "space_group": "R-3m", "share_of_atoms": 0.667, "formation_energy_eV_per_atom": -1.641, "structure_is_by_analogy": true}, {"formula": "ZnTe", "space_group": "F-43m", "share_of_atoms": 0.333, "formation_energy_eV_per_atom": -0.534, "structure_is_from": "the Materials Project"}], "energy_above_that_mixture_meV_per_atom": -26}, "measured": ["Measured at 153 K: a = 4.360 Å, b = 16.706 Å and c = 11.534 Å (Yao et al., Inorganic Chemistry, 2004; COD 4312036). The relaxed volume is 0.1% larger. In the measured cell, the relaxed fractional coordinates put every atom within 0.02 Å of its measured place.", "Measured: band gap 2.12 eV (approximate value).", "Measured: band gap 2.12 eV (orthorhombic, approximate).", "Measured: density 5.916 g/cm³ (orthorhombic, 153 K, calculated from X-ray cell).", "Measured: volume 35.01 Å³/atom (153 K, diffraction)."], "structure": {"cell": {"a": 4.353, "b": 16.746, "c": 11.537}, "sites": [["Cs", "4c", 0, 0.2552, 0.25], ["Er", "4a", 0, 0, 0], ["Zn", "4c", 0, 0.5402, 0.25], ["Te", "4c", 0, 0.942, 0.25], ["Te", "8f", 0, 0.3779, 0.5555]], "relaxed_in": "r²SCAN+rVV10", "before_relaxation": {"source": "a measured one from the Crystallography Open Database", "space_group": "Cmcm", "cell": {"a": 4.36, "b": 16.706, "c": 11.534}, "sites": [["Cs", "4c", 0, 0.2552, 0.25], ["Er", "4a", 0, 0, 0], ["Zn", "4c", 0, 0.5398, 0.25], ["Te", "4c", 0, 0.9412, 0.25], ["Te", "8f", 0, 0.3779, 0.5552]]}}, "notes_on_the_results": {"notes": ["Through its 6 Te, Er shares edges with 2 Er and 4 Zn, and corners with 2 Er (Er–Te–Er 143°). Through its 4 Te, Zn shares edges with 4 Er, and corners with 2 Zn (Zn–Te–Zn 106°). That count leaves out Cs.", "The relaxed crystal is itself among the listed phases, one from the Materials Project, and the Materials Project or the COD lists a sample in its space group.", "No moments survive from a start with parallel spins.", "The band gap is direct, at Γ.", "In VASP's r²SCAN, the gap with spin–orbit coupling is 1.50 eV, against 1.73 eV without it. Its band edges weren't searched for again with spin–orbit coupling, so its gap with that may be too wide."]}, "run_times": {"relaxation_and_ground_state": ["Our DFT code, r²SCAN+rVV10 single point (12 atoms, 24 k-points, spin-polarised): 42 s on 4 vCPUs (Intel Xeon).", "Our DFT code, r²SCAN+rVV10 relaxation (12 atoms, 24 k-points, 6 steps): 21 s on 4 vCPUs (AMD EPYC).", "Our DFT code, r²SCAN+rVV10 relaxation (12 atoms, 120 k-points, 3 steps): 10 s on 16 vCPUs (AMD EPYC).", "Our DFT code, r²SCAN+rVV10 single point with band energies (12 atoms, 24 k-points, bands at 49 k-points): 6 s on 16 vCPUs (AMD EPYC).", "Our DFT code, r²SCAN+rVV10 single point with band energies (12 atoms, 24 k-points, bands at 8 k-points): 11 s on 4 vCPUs (AMD EPYC)."]}}